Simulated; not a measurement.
{"material": "amorphous Ge₃₁Sb₁₁S₅₈", "nominal_atomic_percent": {"Ge": 31.0, "S": 58.0, "Sb": 11.0}, "how_its_cells_were_made": "A learned potential (a NEP) cooled 6 melts of about 100 atoms (starting temperature 1200 K) at 0.7 K/ps, under 0.3 GPa, and another, PET-MAD, annealed them. VASP, in r²SCAN+rVV10 without spin, then relaxed each glass's atoms and volume at 0 K. The melts were cooled under a load, which was chosen to bring six trial glasses near their measured densities. So fast a quench leaves more disorder than a real glass has, and the composition may really crystallise or unmix.", "cell": "Number 5 of 6. One cell's values scatter about the glass's.", "atoms_in_the_cell": {"Ge": 30, "S": 56, "Sb": 10}, "structure": {"method": "A learned potential's quench, last relaxed in r²SCAN+rVV10 by our DFT code.", "cubic_cell_side_angstrom": 13.599, "positions_angstrom": {"Ge": [[11.34, 9.55, 10.3], [7.91, 8.48, 10.38], [13.35, 5.01, 2.75], [1.44, 1.2, 9.79], [6.12, 3.97, 8.0], [12.35, 8.44, 6.8], [7.21, 0.76, 8.56], [4.21, 10.95, 10.49], [2.33, 9.93, 1.41], [9.04, 2.78, 6.68], [8.12, 0.27, 1.04], [6.87, 11.03, 8.22], [12.9, 11.48, 4.97], [3.8, 7.42, 7.61], [7.01, 7.08, 3.35], [5.1, 2.81, 0.6], [10.02, 5.82, 3.2], [12.96, 12.89, 7.88], [2.58, 13.08, 7.24], [8.25, 10.56, 3.67], [1.22, 4.81, 10.74], [13.15, 8.05, 1.2], [10.33, 7.99, 2.05], [2.23, 7.91, 9.48], [5.78, 9.42, 1.14], [2.77, 11.98, 3.7], [13.51, 7.36, 8.81], [10.8, 1.17, 0.33], [11.3, 11.17, 1.22], [11.12, 5.48, 5.39]], "S": [[7.02, 7.55, 1.11], [5.22, 3.48, 6.04], [3.83, 8.53, 0.58], [9.58, 1.7, 2.12], [2.59, 3.0, 10.52], [2.8, 12.11, 1.25], [8.13, 4.68, 7.41], [11.03, 3.27, 5.87], [0.02, 5.07, 8.92], [4.76, 2.45, 2.81], [12.55, 11.13, 11.31], [5.83, 8.62, 11.25], [5.85, 10.43, 3.11], [5.97, 2.36, 9.54], [11.34, 7.49, 0.08], [10.26, 2.44, 12.23], [7.04, 3.7, 13.57], [12.28, 7.6, 10.7], [12.19, 8.72, 3.11], [11.56, 13.03, 6.2], [4.66, 10.78, 8.14], [9.83, 12.71, 13.52], [2.2, 9.87, 10.5], [0.7, 1.22, 7.66], [2.55, 6.52, 11.28], [3.57, 4.34, 0.05], [8.39, 8.36, 4.54], [11.37, 4.44, 1.94], [0.62, 9.57, 0.04], [0.79, 13.29, 4.21], [1.97, 9.77, 3.57], [6.25, 11.19, 13.41], [11.24, 10.04, 8.15], [1.04, 6.46, 1.66], [8.02, 1.62, 5.06], [12.88, 0.73, 0.94], [8.27, 6.3, 10.69], [0.02, 4.34, 12.58], [9.37, 9.77, 11.43], [4.94, 5.58, 9.01], [2.5, 6.18, 6.26], [9.34, 1.44, 8.43], [7.66, 11.8, 6.3], [7.81, 9.0, 8.23], [3.09, 13.37, 9.59], [4.86, 0.87, 13.13], [7.34, 12.54, 9.86], [13.29, 1.03, 11.13], [1.07, 3.16, 2.53], [9.24, 9.89, 1.48], [0.93, 11.38, 7.41], [10.67, 6.75, 7.08], [13.33, 5.52, 4.91], [10.99, 12.22, 3.33], [7.95, 5.03, 3.26], [4.97, 6.97, 4.15]], "Sb": [[6.27, 0.28, 6.09], [5.9, 6.09, 11.35], [4.87, 8.91, 5.84], [12.21, 0.76, 3.38], [11.62, 13.07, 10.2], [5.46, 12.83, 1.48], [3.25, 4.35, 3.33], [7.87, 1.7, 12.31], [1.66, 2.76, 13.46], [2.76, 3.73, 6.2]]}}, "density": {"method": "The volume that VASP's r²SCAN+rVV10 gave after the learned potential's quench.", "known_error": "It was about 4% under the measured density in 32 chalcogenide glasses and films.", "g_per_cm3": 3.43}, "thermal_conductivity": {"method": "Calculated by the harmonic theory of Allen and Feldman, in r²SCAN+rVV10 without spin, by our plane-wave PAW DFT code. That relaxed the cell's atoms again at its volume, to 0.003 eV/Å, and found its force constants by perturbation theory, at 300 eV and Γ. They were interpolated to 4×4×4 wavevectors, with the long-ranged forces of the Born charges. A mode's diffusivity sums its couplings to the others by the heat flux, and we gave that sum's delta function a Gaussian's standard deviation of 0.58 meV, which is four spacings of the lower half of the modes. The modes have Bose–Einstein statistics, and the structure is frozen at every temperature. Anharmonicity, the long free paths of sound waves, any electrons' heat and a film's interfaces are left out.", "known_error": "It usually reads low, and it failed its check on changes. For about 35 chalcogenide glasses and films at room temperature, it gave a median of about 0.75 of the measured value, and 0.6 to 1.15 for eight in ten. Most bulk selenides read about 0.7, as did Ge₂Sb₂Te₅, the best-measured film, while one laboratory's films and two Te-rich glasses mostly read high. It followed the changes among bulk Ge–Ga–Se glasses, but among like tellurides it did worse than assuming none. Other temperatures are unchecked, and many such glasses soften or crystallise below 600 K.", "at_300_k_w_per_m_k": 0.189, "along_x_y_and_z_at_300_k_w_per_m_k": [0.226, 0.189, 0.153], "by_temperature_w_per_m_k": {"100 K": 0.154, "150 K": 0.171, "200 K": 0.181, "250 K": 0.186, "300 K": 0.189, "400 K": 0.193, "500 K": 0.195, "600 K": 0.196}}, "dielectric_response": {"method": "Perturbation theory in r²SCAN+rVV10 by our DFT code, on one shifted k-point, with the ions' part from the harmonic modes at Γ. One soft mode can dominate that part in a cell.", "known_error": "These weren't checked against measurements, and defect levels in a quenched cell's gap can inflate them. In 99 chalcogenide cells the electronic constant was a median 6% above that of a method in VASP, and the static one 9%.", "electronic_dielectric_constant": 6.75, "static_dielectric_constant": 14.7, "mean_born_charges_e": {"Ge": 2.27, "S": -1.66, "Sb": 2.45}}, "run_times": ["r²SCAN+rVV10 relaxation, perturbation theory with a field and Allen–Feldman sums in our DFT code (96 atoms): 637 s on 16 vCPUs (AMD EPYC)."]}